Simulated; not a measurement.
{"formula": "CdAl2Se2S2", "space_group": "C2", "property": "refractive index and optical absorption", "method": {"name": "r²SCAN by independent particles, moved to HSE06's gap, without excitons, local fields, phonons or spin–orbit coupling", "program": "dft", "known_error": "In our tests on 54 crystals with direct gaps over 1.2 eV, it missed the refractive index measured below the gap by 3% on average, while Abbe numbers were about a quarter too high, and absorption near the edge was often only half the measured."}, "notes": ["The onsets share the error of HSE06's gap. In our tests on 150 semiconductors to which it gave 1 to 4 eV, HSE06 missed the measured gap by 0.3 eV on average, and was up to about 1 eV too narrow in ionic ones.", "The remaining notes are on the crystal's structure and ground state.", "The gap in r²SCAN is typically 20 to 30% too narrow, by our tests."], "structure": {"cell": {"a": 7.986, "b": 10.451, "c": 5.659, "beta": 133.74}, "sites": [["Cd", "2a", 0, 0, 0], ["Al", "2a", 0, 0.5003, 0], ["Al", "2b", 0, 0.7408, 0.5], ["Se", "4c", 0.2263, 0.359, 0.4625], ["S", "4c", 0.2148, 0.6293, 0.9739]], "relaxed_in": "r²SCAN", "starting_structure": "a calculated one from the Open Quantum Materials Database"}, "values": {"refractive_index_at_long_wavelengths": 2.26, "electronic_permittivity": 5.12, "refractive_index_at_589_nm": 2.36, "refractive_index_at_589_nm_by_polarisation": {"along b": 2.34, "at 10° from a": 2.35, "at 54° from c": 2.4}, "birefringence_at_long_wavelengths": 0.044, "birefringence_at_589_nm": 0.053, "abbe_number": 17, "onset_of_direct_absorption_at_1_per_μm_eV": 3.52, "onset_above_band_gap_eV": 0.18, "onset_of_direct_absorption_at_10_per_μm_eV": 4.37, "direct_absorption_at_589_nm_per_μm": 0, "efficiency_of_an_ideal_solar_cell_0.5_μm_thick_by_direct_absorption_percent": 1.2}, "ground_state": {"method": "r²SCAN", "program": "dft", "energy_above_hull_meV_per_atom": 4, "magnetic_order": "none"}, "notes_on_the_results": {"notes": ["Every transition is moved up by 0.47 eV, which makes the least direct gap 3.41 eV, as in HSE06. The band gap in HSE06 is 3.34 eV, and without phonons nothing is absorbed between the two.", "The transition across r²SCAN's least direct gap, at Γ, is allowed: its Kane energy 2|p|²/m is 2.26 eV, as a mean over polarisations. Another strong transition lies only 0.11 eV higher, and isn't counted.", "Some polarisation reaches 1 per μm at 3.44 eV, and at 3.54 eV all of them do, a spread of 0.10 eV. The first polarisation lies at 17° from c and the last nearly perpendicular to the bc plane, 79° apart.", "Up to 10 eV, the mean ε₂, smoothed by 0.1 eV, has a peak of 9.4 at 6.6 eV."]}, "run_times": {"this_property": ["HSE06 single point with band energies (7 atoms, 60 k-points, bands at 6 k-points): 20 s on 16 vCPUs (Intel Xeon).", "r²SCAN single point with independent-particle optics (7 atoms, 5×5×5 k-mesh, 67 bands, k·p interpolation between the k-points): 60 s on 4 vCPUs (Intel Xeon).", "r²SCAN single point with independent-particle optics (7 atoms, 5×5×5 k-mesh, 1 k-point for the optics, 15 empty bands): 19 s on 4 vCPUs (Intel Xeon).", "Together these used 11 vCPU-minutes."]}}